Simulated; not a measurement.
{"formula": "AsO2", "space_group": "Pnma", "property": "Seebeck coefficient against doping and temperature", "of": {"carriers": "holes"}, "method": {"name": "Boltzmann equation at a constant relaxation time, on HSE06's bands with spin–orbit coupling, as our own script fitted them to its levels and r²SCAN's", "program": "Our DFT code and BoltzTraP2 26.3.1", "known_error": "In our only tests with gaps over 1 eV in r²SCAN, on three oxides and TiCoSb, whose gaps reach 2.2 eV, it fell short of all 14 measured coefficients, typically by a third."}, "notes": ["BoltzTraP2 interpolated the bands from 193 k-points that symmetry leaves distinct, and misses further points near the edges by about 2 meV.", "Each mass is that of one parabolic band with as many holes and the same conductivity or Seebeck coefficient.", "The values without an axis are for grains of all orientations side by side.", "While one sign of carrier conducts, the coefficient depends on how the relaxation time changes with energy, and not on its length. The second set of values has scattering in proportion to the density of states, which in doped crystals missed measurements by more, nearly always falling short, and sometimes had the wrong sign.", "Doping only moves the Fermi level in the static crystal's bands, which is crude at 10²¹ per cm³. Phonon drag and polarons are left out, and whether the crystal can be so doped or so heated isn't calculated.", "The remaining notes are on the crystal's structure and ground state.", "The gap in r²SCAN+rVV10 is typically 20 to 30% too narrow, by our tests."], "caution": "Some of these results are doubtful; see the notes after them.", "values": {"net_doping_per_cm3": [1e+18, 1e+19, 1e+20, 1e+21], "seebeck_coefficient_microvolt_per_K": {"300 K": [725, 527, 329, 138], "600 K": [788, 590, 391, 194], "900 K": [820, 622, 424, 226]}, "seebeck_coefficient_with_scattering_by_density_of_states_microvolt_per_K": {"300 K": [696, 498, 301, 116], "600 K": [763, 565, 367, 172], "900 K": [798, 600, 401, 204]}, "seebeck_coefficient_by_axis_microvolt_per_K": {"a": {"300 K": [724, 526, 329, 140], "600 K": [784, 586, 388, 190], "900 K": [811, 612, 414, 214]}, "b": {"300 K": [722, 523, 325, 131], "600 K": [782, 584, 386, 189], "900 K": [818, 620, 421, 224]}, "c": {"300 K": [751, 553, 355, 166], "600 K": [838, 640, 442, 248], "900 K": [879, 680, 482, 284]}}, "conductivity_over_relaxation_time_1e18_per_ohm_m_s": {"300 K": [0.0086, 0.086, 0.86, 8.0], "600 K": [0.0072, 0.072, 0.71, 6.8], "900 K": [0.0059, 0.059, 0.59, 5.6]}, "conductivity_over_relaxation_time_by_axis_1e18_per_ohm_m_s": {"a": {"300 K": [0.014, 0.14, 1.4, 13], "600 K": [0.012, 0.12, 1.2, 11], "900 K": [0.0095, 0.095, 0.94, 8.8]}, "b": {"300 K": [0.01, 0.1, 0.99, 9.1], "600 K": [0.008, 0.08, 0.79, 7.3], "900 K": [0.0064, 0.064, 0.64, 6.0]}, "c": {"300 K": [0.0016, 0.016, 0.16, 1.7], "600 K": [0.0018, 0.018, 0.18, 1.8], "900 K": [0.0019, 0.019, 0.19, 1.9]}}, "fermi_level_below_the_valence_band_top_eV": {"300 K": [-0.16, -0.1, -0.04, 0.04], "600 K": [-0.37, -0.25, -0.13, 0.0], "900 K": [-0.6, -0.42, -0.24, -0.05]}, "conductivity_mass_in_electron_masses": {"300 K": [3.3, 3.3, 3.3, 3.5], "600 K": [3.9, 3.9, 3.9, 4.2], "900 K": [4.7, 4.7, 4.8, 5.0]}, "seebeck_mass_in_electron_masses": {"300 K": [6.0, 6.0, 6.0, 5.4], "600 K": [4.9, 4.9, 4.9, 4.6], "900 K": [4.2, 4.2, 4.2, 4.0]}, "highest_power_factor_over_relaxation_time_1e10_W_per_m_K2_s": {"300 K": 16, "600 K": 26, "900 K": 29}, "doping_at_that_power_factor_per_cm3": {"300 K": 7e+20, "600 K": 1e+21, "900 K": 1e+21}, "seebeck_coefficient_at_that_power_factor_microvolt_per_K": {"300 K": 168, "600 K": 194, "900 K": 226}, "gap_of_these_bands_eV": 5.53}, "structure": {"cell": {"a": 8.458, "b": 5.242, "c": 7.251}, "sites": [["As", "4c", 0.0722, 0.25, 0.1731], ["As", "4c", 0.2665, 0.25, 0.8044], ["O", "4c", 0.2495, 0.25, 0.0555], ["O", "4c", 0.4069, 0.25, 0.4434], ["O", "8d", 0.0846, 0.5045, 0.321]], "relaxed_in": "r²SCAN+rVV10", "starting_structure": "a measured one from the Crystallography Open Database"}, "ground_state": {"method": "r²SCAN+rVV10", "program": "our DFT code", "energy_above_hull_meV_per_atom": 0, "magnetic_order": "none"}, "notes_on_the_results": {"notes": ["The bands are r²SCAN's, corrected by a fit to HSE06's own levels at 50 k-points. Near the edges the fit misses a point that is left out of it by about 19 meV, on average.", "The bands have a gap of 5.53 eV, against a gap of 4.51 eV in r²SCAN with spin–orbit coupling.", "Within 0.3 eV of their top, the valence bands have maxima at a point near k = (0, 0.38, 0) (2 valleys), at the zone-boundary point k = (0, 0.5, 0.5) (one valley, 0.02 eV lower), at the zone-boundary point k = (0.5, 0.5, 0.5) (one valley, 0.22 eV lower), at the zone-boundary point k = (0.5, 0, 0) (one valley, 0.29 eV lower) and further off at other points. Here k is in the reciprocal axes of the conventional cell. Near the valence band's top the fit misses one of HSE06's own levels by 78 meV, so a valley there may be only the fit's, and the holes' masses and coefficients may be well off. Valleys with a barrier of under 15 meV between them count as one.", "The highest power factor is sought among the dopings of 10¹⁷ to 10²¹ per cm³ that give the coefficient the carriers' own sign, and leave the Fermi level within 0.5 eV of the gap. At 600 and 900 K it is still rising at one of those limits.", "The remaining notes are on the crystal's structure and ground state.", "Only estimates put some other structures of this formula higher, so one may still be lower. They rest partly on a stored DFT result in ABINIT's r²SCAN, shifted by a fit to the scale of our DFT code's r²SCAN+rVV10, and partly on structures that a learned potential relaxed, and DFT didn't."]}, "run_times": {"this_property": ["Our DFT code, r²SCAN single point, 2 runs (24 atoms): 12 s (36 k-points) and 29 s (120 k-points) on 4 vCPUs (AMD EPYC).", "Our DFT code, r²SCAN single point with band energies, 3 runs (24 atoms, 36 k-points): from 8 s (bands at 27 k-points) to 12 s (bands at 66 k-points) on 16 vCPUs (AMD EPYC), summing to 31 s.", "Our DFT code, r²SCAN+SOC single point with band energies, 7 runs (24 atoms, 36 k-points): from 9 s (bands at 5 k-points) to 56 s (bands at 68 k-points) on 16 vCPUs (AMD EPYC), summing to 3.6 min.", "Gaussian-process model of a hybrid's correction to the bands, 4 runs: 1 to 2 s each on 4 vCPUs (Intel Xeon), summing to 7 s.", "Our DFT code, HSE06+SOC single point with band energies, 7 runs (24 atoms, 18 k-points, bands at 6 k-points, light settings): 77 s to 1.7 min each on 32 vCPUs (AMD EPYC), summing to 11 min.", "BoltzTraP2, band interpolation and Boltzmann transport (24 atoms, 17 bands, 193 irreducible k-points): 6 s on 4 vCPUs (Intel Xeon).", "BoltzTraP2, band interpolation and search for valleys (24 atoms, 17 bands, 193 irreducible k-points): 2 s on 4 vCPUs (Intel Xeon).", "Together these used 6.9 vCPU-hours."]}}